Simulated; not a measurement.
{"material": "amorphous SiO₂/largely crystalline HfO₂ with an oxide layer of 75% Ba and 25% Ta", "family": "dipole layers between amorphous silica and largely crystalline hafnia", "design": {"dopant": "Ta", "codopant": "Ba", "share": 75}, "added_cations_1e14_per_cm2": {"Ba": 5.44, "Ta": 1.81}, "method": "Learned potentials made this structure. NEP89 quenched the two films, and PET-MAD relaxed them, and then, with every mass set to 25 u, melted the middle of the stack at 5000 K, held it at 3200 K for 4.5 ps, cooled it to 1400 K in 9 ps and then to 100 K, and relaxed it. r²SCAN at 500 eV (PAW, Γ point, dipole correction) then relaxed it for up to 12 steps, towards 0.12 eV/Å. Atoms tagged 0 stayed where the potentials put them, and those tagged 2 moved as one body. The undoped stacks' and crystalline oxides' values were calculated beforehand in the DFT code, with the same PAW files. A threshold shift is the vacuum step of a blank, which is the same stack with a layer of HfO₂, less this stack's.", "check_against_measurements": "This method missed its check: for six elements, differences between mean shifts were 0.32 V off, where 0.25 was allowed and predicting no change gives 0.44. That supports a large change's direction, and not its size. The other quantities are unchecked. No measured shift was compared for Ba.", "limits": "There is no silicon channel, gate metal or fixed charge, and the layer was put at the interface by hand. The potentials have no explicit long-range electrostatics. PET-MAD's energies favour large dipoles more than r²SCAN's do, so it probably exaggerates differences between layers. The slab's free faces can set its gap. The melt's height is fixed by an assumed volume for each oxide, which the added thickness mostly repeats.", "note": "This is one small glass. Its step scatters from glass to glass by 0.6 to 1.2 V, depending on the layer, so only the mean of many is a prediction. A state's shares are as the DFT code divides it among the atoms, and another division would give other shares.", "zero_of_the_shifts": "The blank only adds HfO₂ to HfO₂, which should shift nothing, yet its vacuum step lies 0.26 ± 0.05 V from that of the stack with no layer, for an unknown cause. So the zero of these shifts is unsure by about that much, and those from the blank were mostly more negative than the measured ones.", "threshold_shift_of_all_cells_V": {"mean": -1.09, "standard_error": 0.079, "cells": 127, "mean_from_the_stack_with_no_layer": -0.825}, "r2SCAN": {"vacuum_step_hafnia_less_silica_eV": -1.062, "slab_gap_eV": 4.291, "highest_filled_state_shares": {"O": 0.95, "Si": 0.0, "Hf": 0.04, "Ta": 0.0, "Ba": 0.0}, "lowest_empty_state_shares": {"O": 0.51, "Si": 0.02, "Hf": 0.34, "Ta": 0.03, "Ba": 0.09}, "threshold_shift_V": -0.578, "largest_force_left_eV_per_angstrom": 0.398, "dopants": {"Ba": {"effective_coordination_number": 5.43, "oxygen_bond_angstrom": 2.714, "share_of_its_oxygens_on_Si": 0.5, "share_of_its_oxygens_on_Hf": 0.5}, "Ta": {"effective_coordination_number": 4.08, "oxygen_bond_angstrom": 1.883, "share_of_its_oxygens_on_Si": 0.25, "share_of_its_oxygens_on_Hf": 0.38}}, "Si_O_Si_bridges": 42, "oxygens_on_one_Si": 12, "O_O_bonds": 0}, "HSE06_on_that_structure": {"vacuum_step_hafnia_less_silica_eV": -1.163, "slab_gap_eV": 5.31}, "structure_from_the_learned_potentials": {"cell_angstrom": [10.5, 10.5, 30.0], "elements": "O O Si O Si O Si O O O O Si O Si O O Si O O O O O O Si O O O O Si O O O Si Si Si O O Si O O Si O Si O O Si Si O O Si O Si Si O Si Si O O O O O O O O O O O Si O O Si Si O O Hf Hf O O O Hf Hf O O O O Hf Hf O Hf O Hf Hf O O O O O O O Hf Hf O O O O O O O O O Hf Hf O O O Hf Hf O O Hf O Hf O O O O Hf O Hf Hf O Hf Hf O O O O O Hf O Hf O O O O O O Ta Ba Ba O Ba O Ba Ta O Ba O O O Ba O O", "tags": "0000110011101101010100000011000010000101101100111010111101000110010010101112212211121221222121112122111121111221121212222122211122211222121212211111111111111111111", "positions_angstrom": [[2.664, 7.051, 7.636], [5.564, 3.476, 8.108], [6.219, 0.589, 7.138], [2.446, 10.055, 9.048], [4.617, 5.263, 17.709], [5.734, 1.056, 10.686], [6.163, 3.412, 6.607], [1.375, 8.033, 5.604], [1.396, 7.893, 10.125], [6.55, 6.923, 10.158], [7.626, 5.859, 12.76], [8.824, 4.387, 7.425], [3.626, 5.348, 14.278], [5.908, 2.639, 11.272], [7.292, 1.156, 8.25], [2.647, 3.903, 12.176], [5.41, 6.345, 6.114], [3.852, 7.139, 9.998], [6.736, 7.254, 5.805], [0.074, 10.062, 10.311], [0.376, 8.959, 7.855], [8.032, 5.595, 8.105], [9.531, 3.603, 8.666], [0.558, 3.048, 8.688], [3.46, 4.846, 8.686], [6.916, 9.828, 6.403], [5.992, 2.773, 12.84], [7.438, 2.678, 10.519], [0.179, 8.973, 6.257], [4.008, 6.889, 5.42], [3.392, 2.081, 8.708], [5.607, 4.732, 5.79], [1.869, 2.612, 11.616], [7.649, 8.38, 6.595], [3.836, 6.4, 8.564], [9.908, 4.815, 6.285], [5.872, 1.86, 6.141], [9.276, 9.99, 11.276], [5.21, 6.528, 7.712], [2.423, 6.544, 12.167], [0.037, 0.986, 13.387], [7.77, 8.082, 8.206], [2.72, 7.661, 11.041], [8.979, 6.694, 10.328], [9.162, 8.438, 5.958], [3.307, 0.58, 8.086], [7.866, 6.788, 9.173], [0.676, 2.374, 12.722], [9.264, 0.645, 12.434], [0.934, 4.253, 6.179], [2.694, 1.236, 11.531], [4.21, 3.451, 8.972], [7.181, 1.17, 9.865], [3.678, 0.202, 13.794], [1.052, 9.24, 9.293], [2.699, 10.432, 12.581], [0.987, 2.714, 5.558], [4.762, 3.496, 10.508], [1.383, 4.032, 7.709], [1.86, 5.415, 5.546], [4.829, 0.07, 7.834], [1.09, 3.03, 10.221], [8.018, 10.393, 10.351], [2.594, 0.757, 6.631], [7.766, 3.491, 6.626], [1.146, 10.311, 13.123], [0.278, 0.039, 5.75], [2.464, 6.873, 6.016], [3.085, 9.063, 11.779], [0.528, 1.597, 7.939], [2.463, 5.24, 13.183], [1.073, 1.298, 6.409], [7.614, 3.628, 20.253], [4.831, 3.446, 20.879], [0.729, 3.208, 19.042], [2.386, 8.701, 24.16], [0.916, 8.704, 22.766], [2.296, 3.5, 20.389], [8.887, 8.712, 22.559], [2.388, 1.699, 24.159], [0.863, 7.209, 19.079], [2.473, 8.413, 18.549], [5.254, 6.532, 16.929], [1.241, 10.452, 24.58], [10.091, 7.013, 20.906], [2.388, 5.197, 24.157], [10.304, 3.45, 23.044], [10.052, 3.411, 20.88], [7.641, 5.203, 24.144], [3.686, 6.95, 24.529], [5.05, 6.952, 23.054], [8.669, 1.635, 20.402], [3.684, 10.45, 24.534], [8.153, 5.68, 18.182], [5.421, 5.33, 19.186], [4.691, 6.9, 21.058], [8.887, 1.702, 22.562], [1.576, 10.011, 16.446], [0.919, 5.2, 22.761], [5.048, 10.451, 23.056], [8.859, 5.289, 20.394], [9.921, 1.729, 18.885], [0.017, 5.236, 19.124], [2.108, 1.96, 18.166], [3.633, 8.705, 22.573], [3.094, 5.322, 18.246], [5.148, 8.451, 19.216], [9.951, 0.013, 21.001], [0.14, 3.761, 17.064], [6.163, 8.702, 22.76], [5.052, 3.45, 23.053], [5.916, 10.403, 19.028], [7.492, 10.372, 20.46], [6.165, 1.7, 22.767], [7.19, 1.605, 18.673], [10.306, 6.952, 23.042], [8.833, 8.842, 20.468], [8.938, 6.955, 24.512], [6.495, 10.449, 24.578], [7.64, 8.703, 24.145], [8.891, 5.203, 22.559], [2.688, 10.477, 17.932], [1.24, 3.452, 24.58], [8.936, 10.454, 24.522], [3.637, 1.698, 22.573], [7.61, 7.042, 20.307], [3.558, 8.571, 20.438], [10.094, 8.698, 18.93], [7.642, 1.7, 24.149], [10.302, 10.454, 23.046], [3.685, 3.447, 24.529], [3.344, 1.731, 20.522], [5.997, 3.196, 19.103], [6.165, 5.203, 22.759], [6.496, 3.455, 24.575], [1.243, 6.949, 24.575], [0.402, 6.792, 17.0], [8.935, 3.453, 24.515], [6.606, 7.231, 18.565], [3.637, 5.197, 22.573], [3.608, 5.274, 20.462], [0.919, 1.702, 22.764], [6.497, 6.953, 24.573], [4.82, 10.401, 20.906], [1.038, 5.079, 13.891], [2.467, 10.477, 20.057], [4.684, 1.667, 19.075], [7.412, 7.396, 11.817], [2.678, 7.728, 15.794], [6.102, 0.163, 13.586], [5.207, 3.833, 17.204], [6.153, 4.831, 14.608], [8.911, 8.64, 12.067], [1.894, 2.834, 15.48], [9.642, 5.37, 16.964], [8.717, 5.254, 15.436], [9.753, 4.776, 11.994], [4.562, 10.253, 17.39], [7.396, 8.988, 18.151], [10.172, 1.306, 14.878], [9.564, 10.463, 17.008], [6.164, 8.316, 12.762], [2.269, 6.836, 20.527]]}, "structure_after_r2SCAN": {"cell_angstrom": [10.5, 10.5, 30.0], "elements": "O O Si O Si O Si O O O O Si O Si O O Si O O O O O O Si O O O O Si O O O Si Si Si O O Si O O Si O Si O O Si Si O O Si O Si Si O Si Si O O O O O O O O O O O Si O O Si Si O O Hf Hf O O O Hf Hf O O O O Hf Hf O Hf O Hf Hf O O O O O O O Hf Hf O O O O O O O O O Hf Hf O O O Hf Hf O O Hf O Hf O O O O Hf O Hf Hf O Hf Hf O O O O O Hf O Hf O O O O O O Ta Ba Ba O Ba O Ba Ta O Ba O O O Ba O O", "tags": "0000110011101101010100000011000010000101101100111010111101000110010010101112212211121221222121112122111121111221121212222122211122211222121212211111111111111111111", "positions_angstrom": [[2.664, 7.051, 7.636], [5.564, 3.476, 8.108], [6.219, 0.589, 7.138], [2.446, 10.055, 9.048], [4.912, 4.886, 17.282], [5.615, 0.919, 10.546], [6.163, 3.412, 6.607], [1.375, 8.033, 5.604], [1.388, 7.937, 10.152], [6.586, 6.907, 10.194], [7.851, 6.095, 12.809], [8.824, 4.387, 7.425], [4.337, 5.479, 13.669], [5.812, 2.43, 11.261], [7.292, 1.156, 8.25], [2.727, 3.889, 12.061], [5.41, 6.345, 6.114], [3.85, 7.16, 9.988], [6.736, 7.254, 5.805], [0.051, 10.121, 10.238], [0.376, 8.959, 7.855], [8.032, 5.595, 8.105], [9.531, 3.603, 8.666], [0.558, 3.048, 8.688], [3.46, 4.846, 8.686], [6.916, 9.828, 6.403], [5.833, 2.487, 12.845], [7.366, 2.496, 10.595], [0.179, 8.973, 6.257], [4.008, 6.889, 5.42], [3.392, 2.081, 8.708], [5.607, 4.732, 5.79], [1.888, 2.622, 11.556], [7.649, 8.38, 6.595], [3.836, 6.4, 8.564], [9.908, 4.815, 6.285], [5.872, 1.86, 6.141], [9.276, 10.023, 11.228], [5.21, 6.528, 7.712], [2.374, 6.497, 12.092], [0.004, 1.064, 13.26], [7.77, 8.082, 8.206], [2.728, 7.683, 11.031], [9.032, 6.845, 10.285], [9.162, 8.438, 5.958], [3.307, 0.58, 8.086], [7.875, 6.794, 9.175], [0.729, 2.458, 12.703], [9.26, 0.778, 12.267], [0.934, 4.253, 6.179], [2.688, 1.233, 11.448], [4.21, 3.451, 8.972], [7.116, 1.041, 9.86], [3.572, 0.362, 13.773], [1.044, 9.266, 9.281], [2.673, 10.464, 12.527], [0.987, 2.714, 5.558], [4.773, 3.429, 10.506], [1.383, 4.032, 7.709], [1.86, 5.415, 5.546], [4.829, 0.07, 7.834], [1.108, 3.053, 10.196], [7.948, 10.237, 10.328], [2.594, 0.757, 6.631], [7.766, 3.491, 6.626], [1.095, 10.366, 12.981], [0.278, 0.039, 5.75], [2.464, 6.873, 6.016], [3.102, 9.042, 11.843], [0.528, 1.597, 7.939], [2.904, 5.207, 13.043], [1.073, 1.298, 6.409], [7.951, 3.298, 19.778], [5.173, 3.067, 20.438], [1.044, 2.88, 18.681], [2.711, 8.331, 23.739], [1.24, 8.334, 22.345], [2.625, 3.189, 20.019], [9.211, 8.342, 22.138], [2.713, 1.329, 23.738], [1.187, 6.85, 18.678], [2.81, 8.057, 18.138], [5.535, 6.147, 16.474], [1.565, 10.082, 24.159], [10.428, 6.648, 20.51], [2.712, 4.827, 23.736], [10.628, 3.08, 22.623], [10.374, 3.041, 20.465], [7.965, 4.833, 23.723], [4.01, 6.58, 24.109], [5.375, 6.582, 22.633], [9.007, 1.253, 19.952], [4.008, 10.08, 24.114], [8.427, 5.352, 17.433], [5.741, 4.962, 18.728], [5.053, 6.528, 20.63], [9.212, 1.332, 22.141], [1.817, 9.77, 16.094], [1.243, 4.83, 22.34], [5.372, 10.081, 22.636], [9.16, 4.938, 20.009], [10.263, 1.376, 18.469], [0.243, 4.91, 18.698], [2.487, 1.582, 17.967], [3.957, 8.335, 22.153], [3.388, 4.946, 17.808], [5.498, 8.087, 18.751], [10.273, -0.345, 20.58], [0.573, 3.424, 16.716], [6.487, 8.333, 22.34], [5.376, 3.08, 22.632], [6.241, 10.032, 18.528], [7.867, 9.93, 19.857], [6.489, 1.33, 22.346], [7.526, 1.26, 18.223], [10.63, 6.582, 22.622], [9.212, 8.454, 20.09], [9.262, 6.585, 24.091], [6.819, 10.079, 24.158], [7.964, 8.333, 23.724], [9.215, 4.834, 22.138], [2.981, 10.095, 17.546], [1.565, 3.082, 24.16], [9.26, 10.084, 24.101], [3.961, 1.328, 22.152], [7.994, 6.677, 19.696], [3.934, 8.21, 20.021], [10.423, 8.339, 18.525], [7.966, 1.33, 23.729], [10.627, 10.084, 22.626], [4.009, 3.077, 24.108], [3.665, 1.382, 20.061], [6.322, 2.83, 18.661], [6.489, 4.833, 22.338], [6.82, 3.085, 24.154], [1.567, 6.579, 24.154], [0.752, 6.482, 16.631], [9.26, 3.083, 24.094], [6.946, 6.888, 17.964], [3.961, 4.828, 22.152], [3.945, 4.915, 20.055], [1.243, 1.333, 22.344], [6.821, 6.583, 24.152], [5.202, 10.016, 20.463], [1.778, 5.071, 14.186], [2.828, 10.076, 19.698], [5.037, 1.284, 18.632], [7.476, 7.548, 11.794], [3.043, 7.307, 15.446], [5.96, 0.079, 14.109], [5.487, 3.453, 16.754], [6.599, 4.547, 14.328], [9.062, 8.692, 12.11], [2.326, 2.375, 15.209], [10.069, 5.015, 16.469], [9.373, 4.844, 14.812], [10.258, 5.379, 12.251], [4.842, 9.942, 16.846], [7.573, 8.648, 17.392], [10.148, 1.272, 14.769], [9.807, 10.06, 16.602], [6.275, 8.519, 12.758], [2.615, 6.465, 20.098]]}, "run_times": ["melt and quench of 2 cells with the learned potential PET-MAD, 64 runs (163 atoms): 2,052 to 5,131 s each on 4 vCPUs (AMD EPYC, Intel Xeon).", "r²SCAN relaxation, 128 runs (163 atoms): 124 to 1,197 s each on 16 vCPUs (AMD EPYC, Intel Xeon).", "HSE06 single point, 4 runs (163 atoms): 412 to 1,347 s each on 16 vCPUs (AMD EPYC, Intel Xeon)."]}